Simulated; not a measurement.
{"formula": "CoMn2Se4", "space_group": "C2/m", "property": "plasma frequency and Fermi velocity", "method": {"name": "r²SCAN", "program": "The DFT code and BoltzTraP2 26.3.1", "known_error": "In our tests on 28 metals, its plasma frequencies missed the measured ones by 13% in the median and were mostly too high, most of all in the magnets Fe and FeSn, at 1.7 and 2.6 times the measured."}, "notes": ["BoltzTraP2 interpolated the bands from 1130 irreducible k-points. The sums over the Fermi surface are at 300 K, without spin–orbit coupling. The plasma frequency is Drude's, unscreened. All electrons are taken to have one mean free path λ, which isn't calculated. Correlations that make electrons heavier are left out.", "These are the figures of the magnetic order that is given, and can change much with that order.", "The remaining notes are on the crystal's structure and ground state.", "Without a U, r²SCAN can turn an insulating sulfide or selenide with moments into a metal, as r²SCAN did GaV₄S₈ in our tests, though most such metals had no gap in HSE06 either.", "r²SCAN can give a metal moments that are too large, or that the real one lacks, and can choose the wrong order."], "values": {"plasma_frequency_eV": 3.09, "rms_fermi_velocity_1e5_m_per_s": 4.37, "resistivity_times_mean_free_path_1e-16_ohm_m2": 24.4, "lowest_plasma_frequency_eV": 2.87, "highest_plasma_frequency_eV": 3.49, "resistivity_times_mean_free_path_along_best_axis_1e-16_ohm_m2": 19.9, "resistivity_times_mean_free_path_along_worst_axis_1e-16_ohm_m2": 27.6, "spin_polarisation_of_current_percent": 100}, "structure": {"cell": {"a": 12.697, "b": 3.735, "c": 6.389, "beta": 119.35}, "sites": [["Co", "2a", 0, 0, 0], ["Mn", "4i", 0.2605, 0, 0.279], ["Se", "4i", 0.112, 0, 0.4409], ["Se", "4i", 0.3725, 0, 0.029]], "relaxed_in": "r²SCAN", "starting_structure": "a calculated one from the Alexandria database"}, "ground_state": {"method": "r²SCAN", "program": "dft", "energy_above_hull_meV_per_atom": 68, "magnetic_order": "ferromagnetic"}, "notes_on_the_results": {"notes": ["The plasma frequency is 3.49 eV at 15° from a, 2.89 at 15° from the normal to the ab plane and 2.87 along b, with a root mean square of 3.09.", "The resistivity times λ is 19.9 × 10⁻¹⁶ Ω m² at 7° from the normal to the bc plane, 27.4 along b and 27.6 at 7° from c, with a harmonic mean of 24.4.", "The mean plasma frequency is 3.09 eV for the majority spin and 0.01 eV for the minority spin, which add in squares. In these sums the two spins have 0.36 and 0.00 states per eV and atom. With one relaxation time, the current's spin polarisation is 100%, in favour of the majority spin."]}, "run_times": {"this_property": ["r²SCAN single point with band energies, 6 runs (7 atoms, 784 k-points, spin-polarised): from 32 s (bands at 152 k-points) to 41 s (bands at 565 k-points) on 16 vCPUs (AMD EPYC), summing to 3.7 min.", "BoltzTraP2, band interpolation and Boltzmann transport, 3 runs (7 atoms, 7 bands): from 4 s (152 irreducible k-points) to 12 s (1,130 irreducible k-points) on 4 vCPUs (Intel Xeon), summing to 21 s.", "Together these used 61 vCPU-minutes."]}}